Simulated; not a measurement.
{"formula": "SrCaCu2Si2", "space_group": "P-3m1", "property": "plasma frequency and Fermi velocity", "method": {"name": "r²SCAN", "program": "The DFT code and BoltzTraP2 26.3.1", "known_error": "In our tests on 28 metals, its plasma frequencies missed the measured ones by 13% in the median and were mostly too high, most of all in the magnets Fe and FeSn, at 1.7 and 2.6 times the measured."}, "notes": ["BoltzTraP2 interpolated the bands from 449 irreducible k-points. The sums over the Fermi surface are at 300 K, without spin–orbit coupling. The plasma frequency is Drude's, unscreened. All electrons are taken to have one mean free path λ, which isn't calculated. Correlations that make electrons heavier are left out."], "values": {"plasma_frequency_eV": 5.04, "rms_fermi_velocity_1e5_m_per_s": 5.3, "resistivity_times_mean_free_path_1e-16_ohm_m2": 13.5, "lowest_plasma_frequency_eV": 1.16, "highest_plasma_frequency_eV": 6.11, "resistivity_times_mean_free_path_along_best_axis_1e-16_ohm_m2": 9.58, "resistivity_times_mean_free_path_along_worst_axis_1e-16_ohm_m2": 78.3}, "structure": {"cell": {"a": 4.045, "c": 9.033}, "sites": [["Sr", "1a", 0, 0, 0], ["Ca", "1b", 0, 0, 0.5], ["Cu", "2d", "1/3", "2/3", 0.2629], ["Si", "2d", "1/3", "2/3", 0.7401]], "relaxed_in": "r²SCAN", "starting_structure": "a calculated one from the Alexandria database"}, "ground_state": {"method": "r²SCAN", "program": "dft", "energy_above_hull_meV_per_atom": 30, "magnetic_order": "none"}, "notes_on_the_results": {"notes": ["The plasma frequency is 6.11 eV in the ab plane and 1.16 along c, with a root mean square of 5.04. On their own k-mesh, these sums have 0.74 states per eV and atom at the Fermi level.", "The resistivity times λ is 9.58 × 10⁻¹⁶ Ω m² in the ab plane and 78.3 along c, with a harmonic mean of 13.5."]}, "run_times": {"this_property": ["r²SCAN single point with band energies, 2 runs (6 atoms, 450 k-points): 17 s (bands at 69 k-points) and 26 s (bands at 202 k-points) on 4 vCPUs (AMD EPYC).", "r²SCAN single point with band energies, 3 runs (6 atoms, 450 k-points): from 10 s (bands at 320 k-points) to 14 s (bands at 449 k-points) on 16 vCPUs (AMD EPYC), summing to 35 s.", "BoltzTraP2, band interpolation and Boltzmann transport, 3 runs (6 atoms): from 5 s (4 bands, 69 irreducible k-points) to 7 s (5 bands, 449 irreducible k-points) on 4 vCPUs (AMD EPYC), summing to 17 s.", "Together these used 13 vCPU-minutes."]}}